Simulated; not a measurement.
{"formula": "Na3BN2", "space_group": "P2_1/c", "property": "dielectric response", "method": {"name": "r²SCAN perturbation theory, at 0 K", "program": "our DFT code", "known_error": "In our tests against measurements, in r²SCAN, electronic permittivities of main-group and closed-shell compounds were typically 4% too high (65 crystals), and static ones under 20 were 4% off (85, mostly measured at room temperature)."}, "notes": ["The indices and the reflectance, at normal incidence, hold well below the gap and above the vibrations, and the polarisability is by Clausius and Mossotti's relation. A single permittivity is a mean over directions, and the single index and the reflectance follow from the mean electronic permittivity. The principal indices are listed lowest first, and the birefringence is their spread.", "Tensors have x along a and y in the plane of a and b, and a Born tensor is that of the atom at its site's listed position, with a row for each direction of the field. An element's sites are numbered in the structure's order.", "The listed frequencies are harmonic, at Γ and transverse, with each degenerate set given once. Stability away from Γ wasn't calculated.", "The remaining notes are on the crystal's structure and ground state.", "The gap in r²SCAN is typically 20 to 30% too narrow, by our tests."], "structure": {"cell": {"a": 5.679, "b": 7.887, "c": 7.819, "beta": 111.3}, "sites": [["Na", "4e", 0.24, 0.0206, 0.378], ["Na", "4e", 0.2513, 0.032, 0.9917], ["Na", "4e", 0.258, 0.7084, 0.1865], ["B", "4e", 0.2141, 0.178, 0.6764], ["N", "4e", 0.0097, 0.2204, 0.1296], ["N", "4e", 0.4173, 0.075, 0.7236]], "relaxed_in": "r²SCAN", "starting_structure": "a measured one from the Crystallography Open Database"}, "values": {"static_permittivity": 7.24, "electronic_permittivity": 3.06, "ionic_permittivity": 4.18, "refractive_index": 1.75, "principal_refractive_indices": [1.683, 1.765, 1.801], "birefringence": 0.118, "reflectance_below_the_gap": 0.074, "electronic_polarisability_Å3_per_formula_unit": 7.94, "static_permittivity_tensor": [[7.88, 0, 0.42], [0, 7.5, 0], [0.42, 0, 6.34]], "electronic_permittivity_tensor": [[3.21, 0, 0.11], [0, 3.11, 0], [0.11, 0, 2.87]], "born_charges_e": [{"site": "Na1", "mean": 1.01, "tensor": [[1.06, 0.07, -0.11], [-0.02, 1.01, 0.06], [-0.06, 0.03, 0.97]]}, {"site": "Na2", "mean": 1.03, "tensor": [[0.91, 0.07, 0.07], [0.01, 1.09, -0.03], [0, 0.03, 1.1]]}, {"site": "Na3", "mean": 0.96, "tensor": [[1.02, 0.05, 0.04], [-0.04, 0.93, 0.05], [0.05, 0.02, 0.92]]}, {"site": "B", "mean": 0.65, "tensor": [[1.47, -1.47, 0.63], [-1.4, 0.7, -0.49], [0.6, -0.47, -0.24]]}, {"site": "N1", "mean": -1.82, "tensor": [[-2.18, -0.8, -0.28], [-0.73, -1.89, -0.23], [-0.26, -0.27, -1.4]]}, {"site": "N2", "mean": -1.82, "tensor": [[-2.28, 0.7, -0.34], [0.78, -1.84, 0.27], [-0.33, 0.22, -1.34]]}], "infrared_active_frequencies_cm-1": [105, 116, 134, 134, 138, 144, 164, 182, 195, 196, 200, 224, 228, 229, 235, 238, 243, 253, 259, 261, 272, 285, 321, 328, 369, 613, 617, 625, 629, 1036, 1040, 1664, 1668], "permittivity_that_each_adds": [0.15, 0.06, 0.0, 0.03, 0.11, 0.0, 0.23, 0.13, 0.05, 0.12, 0.05, 0.56, 0.39, 0.06, 0.13, 0.36, 0.0, 0.0, 0.24, 0.72, 0.24, 0.24, 0.12, 0.05, 0.01, 0.01, 0.0, 0.0, 0.0, 0.0, 0.0, 0.04, 0.08], "other_optical_frequencies_cm-1": [115, 119, 127, 144, 146, 150, 160, 166, 171, 175, 176, 185, 201, 218, 223, 224, 228, 242, 249, 258, 266, 282, 284, 287, 293, 316, 329, 333, 616, 619, 626, 630, 1037, 1038, 1668, 1681], "highest_polar_longitudinal_frequency_cm-1": 1730}, "ground_state": {"method": "r²SCAN", "program": "our DFT code", "energy_above_hull_meV_per_atom": 0, "magnetic_order": "none"}, "notes_on_the_results": {"notes": ["Of the 4.18 that the ions add to the mean permittivity, 0.72 comes from the vibration at 261 cm⁻¹ (kinetic energy 49% N and 42% Na), 0.56 from that at 224 cm⁻¹ (56% Na and 34% N) and 0.39 from that at 228 cm⁻¹ (47% Na, 41% N and 12% B). The lowest vibration that adds 0.1 or more is at 105 cm⁻¹ (88% Na), and adds 0.15. The polar vibrations' mean frequency, weighted by what each adds and taken over inverse squares, is 211 cm⁻¹.", "The lowest optical vibration's kinetic energy is 88% Na, and the highest one's 71% B and 29% N.", "The structure's symmetry forbids piezoelectricity.", "The remaining notes are on the crystal's structure and ground state.", "Only estimates put some other structures of this formula higher, so one may still be lower. They rest on stored DFT results in ABINIT's r²SCAN and our DFT code's r²SCAN+rVV10, shifted by a fit to the scale of our DFT code's r²SCAN. Only the shift depends on structures that a learned potential relaxed."]}, "run_times": {"this_property": ["Our DFT code, r²SCAN DFPT Γ-point phonons, permittivity and Born charges with their ground state (24 atoms, 48 k-points, further k-points of its own for the field's response): 78 s on 16 vCPUs (AMD EPYC)."]}}